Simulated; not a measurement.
{"formula": "Ag2(NO3)Cl", "space_group": "Pnma", "property": "electric field gradients and quadrupole couplings", "method": {"name": "r²SCAN", "program": "dft", "known_error": "In our tests on 74 crystals, 83 quadrupole couplings of various elements lay typically 10% from the measured ones, and within 25% four times in five, though small ones can be far off."}, "notes": ["The gradients are for atoms at rest. Vzz is the tensor's principal value of largest size. A coupling is the size of eQVzz/h, for the isotope's tabulated quadrupole moment Q (Stone, IAEA, INDC(NDS)-0833, 2021). A site's number counts its element's sites in the structure's order.", "The remaining notes are on the crystal's structure and ground state.", "r²SCAN puts Cu's and Ag's filled d levels too high, so such a compound's gap is typically 0.8 to 1.5 eV too narrow, and can close."], "caution": "Some of these results are doubtful; see the notes after them.", "structure": {"cell": {"a": 6.508, "b": 5.068, "c": 12.649}, "sites": [["Ag", "4c", 0.1423, 0.25, 0.2495], ["Ag", "4c", 0.2429, 0.25, 0.969], ["N", "4c", 0.1476, 0.25, 0.6478], ["Cl", "4c", 0.3932, 0.25, 0.4113], ["O", "4c", 0.2968, 0.25, 0.7101], ["O", "8d", 0.0709, 0.036, 0.6165]], "relaxed_in": "r²SCAN", "starting_structure": "a measured one from the Crystallography Open Database"}, "values": {"sites": {"Ag1": {"Vzz_1e21_V_per_m2": 5.89, "asymmetry": 0.92}, "Ag2": {"Vzz_1e21_V_per_m2": 5.57, "asymmetry": 0.06}, "N": {"Vzz_1e21_V_per_m2": -1.11, "asymmetry": 0.06, "isotope": "14N", "quadrupole_coupling_size_MHz": 0.551, "highest_NQR_line_MHz": 0.421}, "Cl": {"Vzz_1e21_V_per_m2": 3.03, "asymmetry": 0.29, "Vzz_axis": "at 64° to its shortest bond (to Ag)", "isotope": "35Cl", "quadrupole_coupling_size_MHz": 5.99, "highest_NQR_line_MHz": 3.04}, "O1": {"Vzz_1e21_V_per_m2": 21.0, "asymmetry": 0.78, "isotope": "17O", "quadrupole_coupling_size_MHz": 13.0, "highest_NQR_line_MHz": 3.57}, "O2": {"Vzz_1e21_V_per_m2": 21.3, "asymmetry": 0.82, "isotope": "17O", "quadrupole_coupling_size_MHz": 13.2, "highest_NQR_line_MHz": 3.59}}}, "ground_state": {"method": "r²SCAN", "program": "dft", "energy_above_hull_meV_per_atom": 1, "magnetic_order": "none"}, "notes_on_the_results": {"notes": ["By Löwdin's projections, Cl's p orbital along the axis of Vzz holds 1.84 electrons, and the two across it 1.88 each on average. These counts move charge from anions to cations, so they compare only between sites with like neighbours, and to about 0.03 electron. In our tests an imbalance of under 0.2 electron followed the gradient poorly.", "Where the asymmetry is near 1, Vzz's sign and axis say little."]}, "run_times": {"this_property": ["r²SCAN single point with electric field gradients (28 atoms, 108 k-points): 11 s on 16 vCPUs (AMD EPYC).", "r²SCAN single point (28 atoms, 108 k-points): 17 s on 16 vCPUs (AMD EPYC).", "Together these used 7.5 vCPU-minutes."]}}